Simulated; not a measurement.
{"formula": "LaRhTl", "space_group": "P-62m", "property": "plasma frequency and Fermi velocity", "method": {"name": "r²SCAN", "program": "The DFT code and BoltzTraP2 26.3.1", "known_error": "In our tests on 28 metals, its plasma frequencies missed the measured ones by 13% in the median and were mostly too high, most of all in the magnets Fe and FeSn, at 1.7 and 2.6 times the measured."}, "notes": ["BoltzTraP2 interpolated the bands from 1403 irreducible k-points. The sums over the Fermi surface are at 300 K, without spin–orbit coupling. The plasma frequency is Drude's, unscreened. All electrons are taken to have one mean free path λ, which isn't calculated. Correlations that make electrons heavier are left out."], "values": {"plasma_frequency_eV": 3.2, "rms_fermi_velocity_1e5_m_per_s": 3.48, "resistivity_times_mean_free_path_1e-16_ohm_m2": 18.1, "lowest_plasma_frequency_eV": 2.78, "highest_plasma_frequency_eV": 3.92, "resistivity_times_mean_free_path_along_best_axis_1e-16_ohm_m2": 12.6, "resistivity_times_mean_free_path_along_worst_axis_1e-16_ohm_m2": 23.2}, "structure": {"cell": {"a": 7.769, "c": 4.082}, "sites": [["La", "3f", 0.4088, 0, 0], ["Rh", "1a", 0, 0, 0], ["Rh", "2d", "1/3", "2/3", 0.5], ["Tl", "3g", 0.7471, 0, 0.5]], "relaxed_in": "r²SCAN", "starting_structure": "a calculated one from the Alexandria database"}, "ground_state": {"method": "r²SCAN", "program": "dft", "energy_above_hull_meV_per_atom": 0, "magnetic_order": "none"}, "notes_on_the_results": {"notes": ["The plasma frequency is 2.78 eV in the ab plane and 3.92 along c, with a root mean square of 3.20. On their own k-mesh, these sums have 0.77 states per eV and atom at the Fermi level.", "The resistivity times λ is 23.2 × 10⁻¹⁶ Ω m² in the ab plane and 12.6 along c, with a harmonic mean of 18.1."]}, "run_times": {"this_property": ["r²SCAN single point with band energies (9 atoms, 250 k-points, bands at 49 k-points): 14 s on 4 vCPUs (AMD EPYC).", "r²SCAN single point with band energies, 8 runs (9 atoms, 250 k-points): from 8 s (bands at 108 k-points) to 37 s (bands at 1,403 k-points) on 16 vCPUs (AMD EPYC), summing to 2.5 min.", "BoltzTraP2, band interpolation and Boltzmann transport, 5 runs (9 atoms, 7 bands): from 3 s (49 irreducible k-points) to 15 s (1,403 irreducible k-points) on 4 vCPUs (AMD EPYC), summing to 31 s.", "Together these used 43 vCPU-minutes."]}}